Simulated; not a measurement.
{"step": "N2H4* → 2 NH2*", "covered_by": "NH*, 10 in the cell, or 9.1 a nm²", "face": "Ir(211)", "about": "Part of a network of reactions for the thermal atomic layer deposition of Ir on itself. The slab was cut from the crystal at rev-vdW-DF2's lattice (a = 3.859 Å), and is 8.5 Å thick, with its lowest 50% of atoms held. It has (111) terraces three atoms wide, between (100) steps. In rev-vdW-DF2's tests of this slab with Cl, CO and an adatom, a finer k-mesh than the energies' moved an energy of adsorption by up to 0.008 eV (0.4%), a wider cell (where the site was the same) by 0.009 eV (0.5%), and more held layers by 0.02 eV (1.2%), where the percentages are of those energies' mean size.", "method": "Plane-wave PAW DFT in our DFT code. rev-vdW-DF2 made the structures and vibrations, from starts that learned potentials proposed, and r²SCAN+rVV10, optB88-vdW and RPBE are single points on those structures. optB88-vdW is close kin to rev-vdW-DF2, so their agreement shows little. RPBE has no dispersion, so it binds large fragments too weakly, to the slab and to each other. A star marks what is adsorbed. Energies are electronic, with no zero-point energy unless they say so. PET-MAD ran with D3 dispersion. The slab is Ir72, with its lowest 36 atoms held, in a cell of 1.09 nm² by 25 Å, with a dipole correction. Its k-mesh is 2×2 shifted for structures and 3×3 shifted for energies, which are extrapolated from a Gaussian smearing of 0.2 eV. Each energy had a search for lower electronic states. rev-vdW-DF2's also tested for a magnet, and the other methods have spin only where it found one. In a bond or a structure the slab's atoms are marked (s) and the layer's (l), and z is from the slab's highest atom under the layer alone. Atoms count as bonded within 1.22 times the sum of their covalent radii plus 0.1 Å, and hollows of different stacking aren't told apart. Wavenumbers are with the slab held still, so by the reduced mass the stretch of a bond to one of its atoms is too low, by up to about half where that atom is much the lighter. The layer is held still too, so the stretch of a heavy atom's bond to one of its light atoms can be several times too low. The layer's copies are spectators, and whatever the equation names is added to them. Every structure has that same count, which stay whole on the slab but are arranged anew, and its energy is taken against the layer alone, as its own search arranged it, which needn't be the lowest way. What is added can squeeze the spectators into the rest of a small cell, which can cost more than on a wide face at this coverage. Only a metal atom that is added, bare or in a complex, may bond to spectators, and not if one of its ligands is their like. Any other bond to one counts as another species, and so as another step. Whether such a layer would form, or last at a process's temperature, isn't tested here. Each reactant and product is at its lowest found, in a cell of its own with the whole layer.", "the_layer_alone_in_rev-vdW-DF2": {"copies_by_their_bonds": {"N to 3 Ir": 5, "N to 2 Ir": 5}}, "search": "The learned potential PET-MAD began 18 scans and 40 guesses with the bonds half made, tried tops in 80 further arrangements of the spectators, and refined the lowest. DFT tried 3 of its lowest paths, and a lower one may exist. Moves between sites, of the spectators too, are taken to be faster than the step.", "known_errors": ["Against 15 barriers of small molecules on Ru, Rh, Ir and NiAl, derived from measurements (three are those of functionals that match molecular beams, one of them RPBE), the mean absolute error was 0.41 eV (46% of the mean size) in rev-vdW-DF2, 0.50 (55%) in r²SCAN+rVV10, 0.35 (39%) in optB88-vdW and 0.16 (18%) in RPBE. On average rev-vdW-DF2 put the 7 from the gas 0.56 eV (77%) too low, the 5 splittings on the surface 0.29 eV (31%) too low and the 3 recombinations 0.28 eV (22%) too high. In rev-vdW-DF2, 29 differences between them of over 0.2 eV (0.87 on average) were 58% off, and 86% had the right sign. So rev-vdW-DF2 missed our pass mark (0.2 eV and 25%, with differences under 50% off and 85% right in sign). RPBE met it. Trends between faces are barely tested. No measured case had a halogen, a precursor or a large ligand, or was on Mo or a silicide.", "That check is of clean faces. Among spectators only two values were checked, water's binding among O on Ru and CO's barrier to burning among O on Rh (with 0.44 of a layer, against the measured 0.5), and the mean absolute error was 0.18 eV (20% of the mean size) in rev-vdW-DF2, 0.33 (37%) in r²SCAN+rVV10, 0.18 (21%) in optB88-vdW and 0.27 (30%) in RPBE. These are too few for a pass.", "A lower arrangement may exist. A fragment that is no step's reactant has seldom had such a start.", "Of 161 random states and tops on covered faces, a search twice as long from another seed found one lower by over 0.1 eV for 29 (18%), by 1.12 eV at most, and only a higher one for 25. It found one for 1 of the 2 that had none.", "In 14 random cases with no spin in the narrower cells, VASP's r²SCAN+rVV10 gave the saddles' heights over their two ends within 0.008 eV of this program's on average (1.0% of their mean size), and 0.04 eV at worst."], "outcome": "The top is a saddle that was converged on DFT's forces, with a negative curvature along its mode. DFT relaxations from its two sides gave the structures before and after it. Those could stop at 0.05 eV/Å, so either may be a shelf and no true minimum.", "top_above_the_reactants_eV": {"covered": {"rev-vdW-DF2": 1.03, "r²SCAN+rVV10": 1.15, "optB88-vdW": 0.97, "RPBE": 1.14, "range": "0.18 eV, 17% of their mean size (0.18 eV without RPBE)"}, "clean": {"rev-vdW-DF2": 0.19, "r²SCAN+rVV10": 0.28, "optB88-vdW": 0.16, "RPBE": 0.14}}, "top_above_the_free_molecule_eV": {"covered": {"rev-vdW-DF2": -0.21, "r²SCAN+rVV10": -0.35, "optB88-vdW": -0.29, "RPBE": 0.94, "range": "1.29 eV, 288% of their mean size (0.14 eV without RPBE)", "signs": "differ, but only by RPBE's"}, "clean": {"rev-vdW-DF2": -1.89, "r²SCAN+rVV10": -2.06, "optB88-vdW": -1.86, "RPBE": -1.09}}, "top_above_the_products_eV": {"covered": {"rev-vdW-DF2": 2.01, "r²SCAN+rVV10": 2.28, "optB88-vdW": 1.89, "RPBE": 1.96, "range": "0.39 eV, 19% of their mean size (0.39 eV without RPBE)"}, "clean": {"rev-vdW-DF2": 2.61, "r²SCAN+rVV10": 2.84, "optB88-vdW": 2.6, "RPBE": 2.59}}, "reaction_energy_eV": {"covered": {"rev-vdW-DF2": -0.97, "r²SCAN+rVV10": -1.13, "optB88-vdW": -0.93, "RPBE": -0.82, "range": "0.31 eV, 32% of their mean size (0.20 eV without RPBE)", "signs": "agree"}, "clean": {"rev-vdW-DF2": -2.42, "r²SCAN+rVV10": -2.56, "optB88-vdW": -2.44, "RPBE": -2.45}}, "rise_of_the_top_from_the_clean_face_eV": {"rev-vdW-DF2": 1.68, "r²SCAN+rVV10": 1.71, "optB88-vdW": 1.57, "RPBE": 2.04, "range": "0.47 eV, 27% of their mean size (0.14 eV without RPBE)", "signs": "agree"}, "rates": {"about": "By transition-state theory, at kT/h over the highest in free energy of the top and the two sides, with no tunnelling, diffusion or count of equivalent paths. Where two fragments meet, a constant is per site, and is to be multiplied by both coverages. The adsorbate's atoms vibrate harmonically on a rigid slab, with imaginary modes and those under 50 cm⁻¹ raised to that, which understates the entropy of what is loosely bound. They leave out the layer's own vibrations and the entropy of its arrangements.", "°C": [200, 300, 400], "forward": {"rev-vdW-DF2_zero_point_change_to_the_top_eV": -0.14, "rev-vdW-DF2_prefactor_over_the_top_at_300_°C_per_s": "3.4e+12", "log10_rate_constant_per_s": {"rev-vdW-DF2": [3.0, 4.7, 5.9], "r²SCAN+rVV10": [1.7, 3.7, 5.0], "optB88-vdW": [3.7, 5.3, 6.4], "RPBE": [1.9, 3.8, 5.2], "range": [2.0, 1.6, 1.4], "range_without_RPBE": [2.0, 1.6, 1.4]}}, "backward": {"rev-vdW-DF2_zero_point_change_to_the_top_eV": -0.08, "rev-vdW-DF2_prefactor_over_the_top_at_300_°C_per_s": "1.1e+13", "log10_rate_constant_per_s": {"rev-vdW-DF2": [-7.5, -3.9, -1.3], "r²SCAN+rVV10": [-10.4, -6.3, -3.3], "optB88-vdW": [-6.3, -2.9, -0.5], "RPBE": [-7.0, -3.5, -1.0], "range": [4.1, 3.4, 2.8], "range_without_RPBE": [4.1, 3.4, 2.8]}}, "from_the_gas": {"about": "Of an ideal gas that is trapped at every collision, and then either leaves or takes this step, on 15 sites a nm². It assumes a free way to where the path begins, which may be a ready hole in the layer, so the real chance may be orders of magnitude lower.", "collisions_per_site_and_s_at_10_Pa": [14000.0, 13000.0, 12000.0], "log10_chance_per_collision_if_the_way_in_is_free": {"rev-vdW-DF2": [-2.0, -2.4, -2.6], "r²SCAN+rVV10": [-0.7, -1.2, -1.6], "optB88-vdW": [-1.2, -1.7, -2.0], "RPBE": [-14.3, -12.5, -11.3], "range": [13.6, 11.3, 9.7], "range_without_RPBE": [1.3, 1.2, 1.0]}}}, "in_rev-vdW-DF2": {"apart": {"N2H4*": "N to 1 Ir", "NH2*": "N to 2 Ir"}, "along_the_path": {"before": {"eV_against_the_top_on_the_structures_mesh": -0.68, "parting_N1–N4_Å": 1.45, "bonded": "N to 1 Ir (×2)"}, "top": {"eV_against_the_top_on_the_structures_mesh": 0.0, "parting_N1–N4_Å": 2.17, "bonded": "N to 1 Ir (×2)"}, "after": {"eV_against_the_top_on_the_structures_mesh": 0.0, "parting_N1–N4_Å": 2.34, "bonded": "N to 1 Ir (×2)"}}, "at_the_top": {"bonds_to_the_slab_Å": {"N1–Ir(s)": [1.99], "N4–Ir(s)": [1.97]}, "own_bonds_Å": {"N1–H2": 1.03, "N1–H3": 1.03, "N4–H5": 1.03, "N4–H6": 1.02}, "bader_charge_e": -0.14, "bader_charges_e": {"N1": -0.86, "H2": 0.41, "H3": 0.39, "N4": -0.83, "H5": 0.38, "H6": 0.37}, "work_function_eV": {"the_layer_alone": 3.67, "with_it": 3.61}, "wavenumbers_cm-1": "33 184 210 288 433 482 522 612 646 762 805 946 1382 1452 3139 3303 3316 3441", "to_the_nearest_spectators_Å": ["H2–N(l) 2.07", "H3–N(l) 2.22", "H5–H(l) 2.24"], "structure_Å": "N1 0.00 0.00 1.27; H2 0.39 0.69 1.94; H3 -0.79 -0.58 1.59; N4 1.54 -1.51 1.00; H5 1.01 -2.37 1.17; H6 2.25 -1.33 1.72; Ir(s) -0.10 0.66 -0.61; Ir(s) 1.92 -1.03 -0.88; N(l) 1.22 2.52 1.47; N(l) -2.49 -1.96 1.22; H(l) -0.39 -3.78 2.18"}}, "doubts": ["The barrier to getting through the layer from the gas has no estimate here, and may be what limits this step.", "Some of these results are doubtful; see the notes after them."], "notes_on_the_results": {"doubts": ["On a rigid slab the saddle has no imaginary mode, so its lowest one is left out of the rates.", "In rev-vdW-DF2 the minimum just after the top is shallow, and lies about 2.01 eV above the products' own states. The way on from there wasn't followed, so the barrier may be too low."]}, "run_times": ["a search for a fragment's layers with the learned potential PET-MAD (120 atoms): 3,368 s on 16 vCPUs (AMD EPYC).", "anneals by molecular dynamics, and relaxations with a learned potential, and not DFT (92 atoms): 101 s on one shared H100.", "relaxations with a learned potential, and not DFT (92 atoms): 2 s on one shared H100.", "rev-vdW-DF2 relaxation of a slab in our DFT code, 5 runs (92 atoms): 107 to 181 s each on 16 vCPUs (AMD EPYC, Intel Xeon).", "rev-vdW-DF2 single point on a slab in our DFT code, with a search for lower electronic states, 3 runs (92 to 98 atoms): 28 to 339 s each on 16 vCPUs (AMD EPYC).", "a search for a fragment's poses with the learned potential PET-MAD (78 atoms): 273 s on 16 vCPUs (Intel Xeon).", "a search for a step's saddles with the learned potential PET-MAD, 2 runs (78 to 98 atoms): 1,132 to 2,509 s each on 16 vCPUs (AMD EPYC, Intel Xeon).", "a search for a fragment's poses among spectators with the learned potential PET-MAD (98 atoms): 414 s on 16 vCPUs (AMD EPYC).", "rev-vdW-DF2 search for a saddle and its ends in our DFT code, with the learned potential PET-MAD choosing the steps (98 atoms): 1,894 s on 16 vCPUs (Intel Xeon).", "r²SCAN+rVV10 single point on a slab in our DFT code, with a search for lower electronic states, 2 runs (92 to 98 atoms): 278 to 540 s each on 16 vCPUs (AMD EPYC, Intel Xeon).", "optB88-vdW single point on a slab in our DFT code, with a search for lower electronic states, 2 runs (92 to 98 atoms): 50 to 80 s each on 16 vCPUs (AMD EPYC).", "RPBE single point on a slab in our DFT code, with a search for lower electronic states, 2 runs (92 to 98 atoms): 33 to 64 s each on 16 vCPUs (AMD EPYC).", "rev-vdW-DF2 force constants of an adsorbate by finite differences in our DFT code (98 atoms): 2,188 s on 16 vCPUs (Intel Xeon)."]}